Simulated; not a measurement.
{"material": "amorphous Ge₂₂Sn₁₂Te₆₆", "family": "infrared chalcogenide glasses", "design": {"base": "Te", "second": "Ge", "second_percent": 22, "third": "Sn", "third_percent": 12, "fourth": null, "fourth_percent": 0}, "nominal_atomic_percent": {"Ge": 22.0, "Sn": 12.0, "Te": 66.0}, "method": "One cell of this glass, which learned potentials quenched from the melt and DFT then relaxed. One cell's values scatter about the glass's. The melts were cooled under a load, which was chosen to bring six trial glasses near their measured densities. So fast a quench leaves more disorder than a real glass has, and the composition may really crystallise or unmix. VASP then calculated the cells in r²SCAN+rVV10 at one k-point, without spin. A learned potential proposes how the ions follow a strain or a field, and directions in which it slides are pinned. That can leave one cell's modulus a fifth too high. The moduli are Voigt's averages, an upper bound. Neighbours are counted within 0.4 Å of the sum of their covalent radii but not across four-membered rings, and their means are over the atoms. The mean bond length averages each kind of bond's median. The formation energy is from the elements' crystals and molecules, with no correction. The electrons' responses are plain r²SCAN's. The spectrum is of independent electrons on a finer mesh, with the empty bands raised by HSE06's shift. Tauc's line is fitted where α is 100,000 to 400,000 per cm. The index is at 1550 nm, from that spectrum alone. The index leaves out the defects' absorption, below the Tauc gap or under 0.25 eV in r²SCAN. A nearly gapless cell's index can be a fifth from the others'.", "check_against_measurements": {"summary": "Against measurements on chalcogenide films and glasses, this method's mean error, and its root-mean-square error in a change, were: density 3% low and 4% (32 cases, and 1 with no value); Young's modulus 14% low and 20% (32 cases); index 7% high and 11% (18 cases); dielectric constant κ 4% high and 24% (8 cases, and 2 with no value); Tauc gap 22% low and 29% (27 cases). Over amorphous materials of all sorts, they were 1% high and 2% for 50 bond lengths, and 1% high and 13% for 53 coordination numbers. Between like materials the Tauc gap did no better than predicting no change. There were too few cases to judge dielectric constant κ. No formation energy or thermal conductivity was compared.", "properties": {"density": {"bar": "met", "least_change_taken_as_resolved": "10%"}, "Young's modulus": {"bar": "missed, with an error in a change of 20%, against a bar of 13% and 44% for predicting no change", "least_change_taken_as_resolved": "22%"}, "refractive index": {"bar": "missed, with an error in a change of 11%, against a bar of 3.5% and 22% for predicting no change", "least_change_taken_as_resolved": "13%"}, "mean bond length": {"bar": "missed, with an error in a change of 2.7% among films, against a bar of 2% and 22% for predicting no change", "least_change_taken_as_resolved": "4%"}, "mean coordination number": {"bar": "missed, with an error in a change of 13% (15% among films), against a bar of 10% and 69% for predicting no change", "least_change_taken_as_resolved": "17%"}}, "failed": {"Tauc gap, between like materials": "an error in a change of 29%, against a bar of 9% and 24% for predicting no change"}}, "atoms_in_the_cell": {"Ge": 22, "Sn": 12, "Te": 66}, "density_g_per_cm3": 5.649, "youngs_modulus_gpa": 23.927, "mean_coordination": 2.68, "mean_bond_length_angstrom": 2.773, "formation_energy_ev_per_atom": -0.009, "bulk_modulus_gpa": 19.253, "shear_modulus_gpa": 9.253, "failures": [], "structure_from_the_learned_potential": {"cubic_cell_side_angstrom": 14.921, "positions_angstrom": {"Ge": [[3.632, 6.118, 12.834], [9.883, 10.789, 4.05], [14.207, 14.11, 14.513], [6.331, 2.886, 4.925], [4.096, 11.799, 7.772], [12.883, 12.271, 6.603], [5.78, 10.923, 9.351], [12.612, 8.594, 7.599], [9.502, 2.494, 8.078], [8.994, 4.254, 2.694], [5.816, 8.49, 9.065], [8.555, 8.601, 7.029], [9.471, 8.948, 9.463], [5.569, 10.397, 4.723], [7.0, 11.076, 1.222], [5.803, 0.536, 13.333], [10.401, 12.003, 0.296], [11.02, 5.175, 14.519], [4.57, 8.665, 1.061], [1.247, 13.751, 6.969], [12.495, 6.595, 10.834], [14.668, 2.144, 2.228]], "Sn": [[2.829, 13.24, 11.892], [3.034, 2.355, 12.135], [7.897, 11.826, 12.378], [12.864, 1.129, 5.309], [4.658, 4.493, 1.149], [9.17, 3.512, 11.574], [5.858, 14.706, 2.196], [1.73, 2.619, 5.521], [1.842, 5.222, 9.438], [13.653, 5.269, 4.492], [13.313, 12.496, 2.879], [13.2, 2.209, 12.193]], "Te": [[11.986, 10.93, 8.618], [7.808, 2.168, 1.334], [1.041, 2.273, 9.904], [14.732, 11.022, 5.281], [8.754, 0.045, 8.165], [1.056, 6.943, 5.766], [7.48, 7.632, 10.791], [11.491, 14.367, 11.43], [0.263, 1.64, 14.588], [7.796, 11.063, 6.124], [5.633, 2.9, 7.464], [11.915, 14.315, 0.796], [12.314, 8.823, 5.032], [0.112, 8.07, 8.334], [4.5, 4.627, 10.873], [10.384, 6.522, 12.371], [0.517, 8.656, 2.167], [4.345, 11.266, 0.371], [11.323, 6.457, 8.452], [12.199, 2.871, 2.603], [2.158, 4.754, 14.438], [9.898, 7.268, 5.202], [14.77, 7.451, 14.595], [0.485, 0.152, 3.773], [11.42, 3.13, 9.682], [14.268, 5.008, 11.872], [0.9, 12.638, 1.054], [3.081, 5.123, 6.621], [13.513, 8.98, 11.02], [8.715, 0.259, 10.933], [2.229, 8.08, 11.913], [7.928, 14.133, 14.119], [2.646, 0.942, 8.005], [6.292, 7.321, 6.792], [8.619, 12.711, 2.571], [4.734, 13.834, 6.213], [10.941, 11.793, 12.366], [8.404, 9.759, 14.343], [6.469, 3.104, 13.913], [5.06, 0.492, 10.837], [8.276, 11.601, 9.426], [1.883, 12.123, 9.128], [6.809, 5.237, 3.959], [13.69, 14.445, 7.84], [11.055, 13.132, 4.921], [2.948, 7.539, 2.808], [1.716, 10.951, 13.883], [9.018, 6.193, 0.894], [4.194, 12.513, 3.705], [10.291, 3.055, 5.662], [4.298, 1.826, 3.728], [12.956, 9.517, 13.82], [5.012, 11.121, 11.821], [3.227, 8.26, 9.303], [14.433, 13.52, 12.025], [14.023, 3.407, 6.732], [7.722, 4.354, 8.525], [5.703, 6.832, 14.308], [6.652, 8.817, 2.765], [11.881, 10.147, 1.724], [3.457, 9.788, 6.249], [3.844, 14.805, 14.905], [8.412, 1.255, 4.608], [10.811, 2.637, 13.909], [13.227, 5.29, 1.014], [1.105, 4.253, 2.969]]}}, "structure_relaxed_by_dft": {"cubic_cell_side_angstrom": 14.984, "positions_angstrom": {"Ge": [[3.623, 6.02, 13.02], [9.819, 10.965, 3.963], [14.221, 14.203, 14.696], [6.148, 2.835, 4.832], [3.979, 11.941, 7.869], [12.834, 12.389, 6.572], [5.703, 11.049, 9.396], [12.634, 8.708, 7.57], [9.728, 2.775, 7.871], [9.014, 4.293, 2.71], [5.714, 8.595, 9.251], [8.573, 8.83, 7.128], [9.465, 9.117, 9.578], [5.595, 9.686, 5.066], [7.088, 10.902, 1.218], [5.97, 0.596, 13.31], [10.33, 12.071, 0.103], [11.066, 5.135, 14.557], [4.898, 8.49, 1.21], [1.168, 13.698, 7.024], [12.671, 6.696, 10.888], [14.693, 2.159, 2.246]], "Sn": [[3.044, 13.447, 12.117], [3.096, 2.238, 12.265], [7.933, 11.938, 12.286], [12.764, 1.324, 5.384], [5.112, 4.147, 1.218], [9.296, 3.527, 11.461], [5.749, 14.74, 2.518], [1.699, 2.685, 5.532], [1.629, 4.972, 9.531], [13.516, 5.239, 4.764], [13.2, 12.543, 2.856], [13.216, 2.248, 12.199]], "Te": [[12.007, 11.03, 8.634], [7.779, 2.114, 1.431], [1.085, 2.005, 10.04], [14.668, 11.104, 5.27], [9.097, 0.283, 7.975], [0.978, 6.959, 5.864], [7.511, 7.722, 10.838], [11.764, 14.336, 11.431], [0.214, 1.677, 14.631], [7.676, 11.162, 6.144], [5.64, 2.85, 7.444], [11.86, 14.397, 0.816], [12.24, 8.992, 5.014], [0.15, 8.368, 8.214], [4.321, 4.582, 10.919], [10.56, 6.611, 12.436], [0.924, 8.764, 2.112], [4.446, 11.053, 0.573], [11.444, 6.556, 8.492], [12.194, 2.911, 2.573], [2.379, 4.477, 14.662], [9.868, 7.342, 5.389], [0.165, 7.303, 14.765], [0.38, 0.21, 3.84], [11.611, 3.296, 9.63], [14.385, 5.028, 12.04], [0.972, 12.79, 1.159], [3.035, 5.166, 6.741], [13.715, 9.11, 11.206], [8.946, 0.374, 10.759], [2.267, 8.088, 12.156], [8.176, 14.286, 13.862], [2.628, 0.887, 7.901], [6.243, 7.543, 6.896], [8.49, 12.833, 2.36], [4.786, 13.987, 6.311], [10.926, 11.778, 12.242], [8.422, 9.852, 14.173], [6.704, 3.096, 13.745], [5.166, 0.536, 10.824], [8.209, 11.791, 9.403], [1.881, 12.335, 9.371], [6.753, 5.229, 3.96], [13.692, 14.542, 7.804], [10.995, 13.286, 4.901], [3.19, 7.455, 2.911], [1.701, 11.266, 13.932], [9.057, 6.208, 0.825], [4.336, 12.569, 3.951], [10.4, 3.445, 5.52], [4.038, 1.984, 3.519], [13.252, 9.253, 13.956], [5.008, 11.203, 11.912], [3.193, 7.986, 9.537], [14.444, 13.346, 12.264], [14.188, 3.398, 6.912], [7.701, 4.383, 8.441], [5.778, 6.791, 14.343], [7.167, 8.606, 2.584], [11.609, 10.245, 1.726], [3.174, 10.069, 6.319], [4.022, 14.772, 14.84], [7.905, 0.957, 4.29], [10.832, 2.599, 13.843], [13.237, 5.259, 1.113], [0.901, 4.381, 3.083]]}}, "run_times": ["melt and quench on a learned NEP in LAMMPS, and an anneal on PET-MAD-S 1.6, 6 runs (100 atoms): 732 to 1,110 s each on 4 vCPUs (AMD EPYC).", "r²SCAN+rVV10 relaxation in VASP, 5 runs (100 atoms): 734 to 1,381 s each on 16 vCPUs (AMD EPYC, Intel Xeon).", "a step, with no result, 4 runs: 56 to 3,941 s each on 16 vCPUs (Intel Xeon).", "r²SCAN+rVV10 elastic constants in VASP, 5 runs (100 atoms): 1,108 to 1,544 s each on 16 vCPUs (Intel Xeon).", "HSE06 levels in VASP, 4 runs (100 atoms): 169 to 290 s each on 16 vCPUs (Intel Xeon).", "r²SCAN optical spectrum in VASP, 4 runs (100 atoms): 467 to 611 s each on 16 vCPUs (AMD EPYC, Intel Xeon)."]}